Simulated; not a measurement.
{"formula": "Nb2O5", "space_group": "C2/m", "property": "point defect", "of": {"defect": "S on O's site", "site": ["O", "4i", 0.1487, 0, 0.512]}, "method": {"name": "r²SCAN supercell at one k-point, searched from several starting structures in PBEsol, relaxed in VASP, given its energies by single points in our DFT code, corrected for its size, and set against HSE06's band edges, with VASP's changes of energy in a larger supercell of 140 atoms", "program": "VASP 6.6.1 for the supercells' structures, with our DFT code for their energies, our DFT code for the band edges and the permittivity, and pydefect 0.10.1 for the correction", "known_error": "This sort of defect wasn't checked systematically, but donors' levels deeper than 0.1 eV were 0.4 eV from measured ones on average, and anion vacancies' 0.6 eV; formation energies were 0.5 eV off for Schottky and Frenkel pairs, nearly all in halides, and a like calculation of neutral oxygen vacancies was 0.8 eV off; those tests had no larger supercell. All those tests but the oxygen vacancies' had VASP's energies for the supercells, and not our DFT code's. The cells weren't relaxed again in our DFT code, which would usually change the energies only slightly."}, "notes": ["The remaining notes are on the crystal's structure and ground state.", "The gap in r²SCAN is typically 20 to 30% too narrow, by our tests."], "caution": "Some of these results are doubtful; see the notes after them.", "values": {"host_band_gap_eV": 3.72, "stable_charges": [4, 0], "further_charges_may_be_stable": true, "transition_levels": [{"charges": "+4/0", "above_valence_band_eV": 2.7, "below_conduction_band_eV": 1.02}], "formation_energy_with_fermi_level_at_valence_band_top_eV": {"+4": -9.14, "+3": -5.57, "+2": -3.49, "+1": -0.52, "0": 1.67}, "formation_energy_with_fermi_level_in_mid_gap_eV": null, "growth_for_these_energies": {"favours_the_defect": "most", "chemical_potentials_from_elements_at_0_K_eV": {"S": -0.15, "O": -2.7}, "in_equilibrium_with": ["solid NbS₃ from the Materials Project", "solid NbS₂ from the Materials Project"]}}, "structure": {"cell": {"a": 12.895, "b": 3.824, "c": 3.983, "beta": 90.7}, "sites": [["Nb", "4i", 0.1463, 0, 0.0664], ["O", "2a", 0, 0, 0], ["O", "4i", 0.1487, 0, 0.512], ["O", "4i", 0.3152, 0, 0.996]], "relaxed_in": "r²SCAN", "starting_structure": "a calculated one from the Materials Project"}, "ground_state": {"method": "r²SCAN", "program": "our DFT code", "energy_above_hull_meV_per_atom": 8, "magnetic_order": "none"}, "notes_on_the_results": {"notes": ["Charges from +4 to −2 were calculated, in a supercell of 63 atoms whose images lie 9.5 Å apart. There, at one mean-value k-point, away from Γ, VASP relaxed 99 defect structures with PBEsol, and then, with r²SCAN, the best at each charge that the defect held. A relaxation stops, often at its first step in the second functional, once it is predicted to gain under 4 meV more in the first or 8 meV in the second, and that gain is counted. One that runs out of steps may have up to 50 meV left. The size correction (after Kumagai and Oba) uses a static permittivity of 12 to 27 by axis. Each of three sites of O had its own search through the charges. The numbers here are for the site O2, on which the defect costs least in r²SCAN, to within 0.1 eV, in mid-gap.", "Aligned by the mean electrostatic potential, HSE06's valence-band top lies 0.70 eV below r²SCAN's, and its conduction-band bottom 0.34 eV above r²SCAN's, whose gap is 2.69 eV with the supercell's settings. Unless it is said below, a deep level stays put while those edges move, so its depth changes by that edge's shift.", "The formation energies and levels are from single points in our DFT code with r²SCAN, at the same k-point, on the structures that VASP relaxed: the perfect cell's and the defect's at charges of +4, +3, +2, +1 and 0. The elements' energies are our DFT code's too, as the chemical potentials are. The structures, the spins, the orbitals that decide which states count and the changes in the larger supercell are VASP's. So are r²SCAN's own gap and band edges above. Any other structure's energy is VASP's, plus the two codes' difference at the nearest of those charges.", "With r²SCAN, VASP also relaxed the states that are stable or nearly so in a larger supercell, of 140 atoms whose images lie 12.9 Å apart, and corrected them likewise. That changed their energies by +0.04 eV at +4, −0.19 eV at +3, −0.02 eV at +2, +0.27 eV at +1 and +0.21 eV at 0. The results include those changes, while the structures and any other state's energy are the first cell's. Counting from the valence-band top, the first cell alone gave (+4/0) unsettled at 2.66 eV.", "The level (+4/0) takes more than one electron at once (negative U), and there the charge +3 lies 0.87 eV higher, +2 lies 0.24 eV higher and +1 lies 0.51 eV higher.", "At a charge of 0, it has 2 Nb at 2.26 to 2.50 Å, where O had 2 Nb at 1.77 to 2.21 Å, and lies 1.1 Å off the site. At a charge of +4, it has 2 O at 1.56 Å, where O had 1 Nb at 1.77 Å (of which 1 Nb is now 2.58 Å away), and lies 1.3 Å off the site, and 2 O atoms have moved 0.8 Å towards the defect's site.", "At a charge of +2 it or the atoms near it can rearrange, but the best such structure that was found misses being stable by 0.24 eV where it comes nearest: it has 1 O at 1.62 Å, where O had 1 Nb at 1.77 Å (of which 1 Nb is now 2.41 Å away), and lies 0.9 Å off the site, and one O atom has moved 0.9 Å towards the defect's site.", "The levels on the other sites are only for information, and are from r²SCAN's energies in the first supercell, counted from HSE06's valence-band top. On O3 it costs 2.53 eV more in mid-gap, and has (+4/0) at 2.15 eV. On O1 it costs 1.49 eV more in mid-gap, and has (+4/+2) at 2.20 eV; (+2/0) at 2.70 eV; (0/−2) at 3.41 eV.", "These numbers aren't settled, and are only for information. In mid-gap the formation energy came out at −1.69 eV.", "O₂ is taken as no richer than at 1000 K and 1 bar, and all else is at 0 K. With the Fermi level less than 2.28 eV above the valence-band top its energy is below zero, so it would form until it had pushed the Fermi level back.", "No charge more positive than +4 was calculated, though it may reach one, so a level may be missing, and the formation energy too high. An electron that might trap itself beside it wasn't sought. Only the nearest neighbours are listed, so longer bonds may be left out. An element's sites are numbered in the order in which the structure lists them. In such a compound of Nb, HSE06's gap may be too wide as well as too narrow, and the levels' depths err with it. The edges' error also passes into the formation energies of charged states, and of those with a shallow or localised carrier.", "The remaining notes are on the crystal's structure and ground state.", "The crystal lies 8 meV per atom above another structure of this formula, a measured one (COD 1528678) in space group C2/c."]}, "run_times": {"this_property": ["Our DFT code, r²SCAN single point, 7 runs: from 2 s (7 atoms, 100 k-points) to 91 s (63 atoms, 1 k-point, spin-polarised, charged cell) on 4 vCPUs, summing to 5.6 min.", "Our DFT code, HSE06 single point with band energies (7 atoms, 100 k-points, bands at 3 k-points): 19 s on 16 vCPUs (AMD EPYC).", "Our DFT code, r²SCAN single point with band energies (7 atoms, 192 k-points, bands at 4 k-points): 5 s on 4 vCPUs (Intel Xeon Platinum 8488C).", "Our DFT code, r²SCAN DFPT Γ-point phonons, permittivity and Born charges with their ground state (7 atoms, 100 k-points, further k-points of its own for the field's response): 43 s on 4 vCPUs (Intel Xeon 6975P-C).", "pydefect, finite-size charge corrections, 116 runs: 2 to 5 s each on 4 vCPUs (AMD EPYC), summing to 4.3 min.", "Its runs, timed or not, include those on the perfect crystal, and any on an element, but not those behind its hull of competing phases."]}}